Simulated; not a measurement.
{"formula": "CsYbI3", "space_group": "Pnma", "property": "effective masses", "method": {"name": "r²SCAN+rVV10 without spin–orbit coupling or phonons, as the bare bands' conductivity masses, averaged over each edge's carriers at 300 K", "program": "The DFT code and BoltzTraP2 26.3.1"}, "notes": ["A carrier's mass is the harmonic mean over directions.", "The distance to the next band is the least at one k-point, among the states within 0.1 eV of the edge.", "A density-of-states mass gives the effective density of states at 300 K, and can lie under the conductivity mass where a band isn't parabolic.", "Spin–orbit coupling on its heavy atoms can change the masses markedly.", "Values are capped at 50 mₑ. A heavier mass is only rough, and the interpolation's noise can make it far too light.", "The remaining notes are on the crystal's structure and ground state.", "r²SCAN binds trivalent Yb too weakly, by about 0.6 eV for each Yb atom beyond its usual error, and divalent YbCl₂ by 0.4, in our tests against measurement.", "r²SCAN puts ytterbium's filled 4f states too high, so the real gap may be much wider than r²SCAN's.", "With spin–orbit coupling a gap in r²SCAN+rVV10 is usually too narrow, so it needn't be nearer the real one than the gap without."], "caution": "Some of these results are doubtful; see the notes after them.", "structure": {"cell": {"a": 8.636, "b": 12.192, "c": 8.382}, "sites": [["Cs", "4c", 0.0601, 0.25, 0.4805], ["Yb", "4a", 0, 0, 0], ["I", "4c", 0.5016, 0.25, 0.5598], ["I", "8d", 0.2021, 0.5296, 0.6998]], "relaxed_in": "r²SCAN+rVV10", "starting_structure": "a calculated one from the Materials Project"}, "values": {"electron_mass_mₑ": 0.65, "electron_masses_by_direction_mₑ": {"along b": 0.45, "along c": 0.82, "along a": 0.84}, "electron_density_of_states_mass_mₑ": 1.1, "effective_density_of_conduction_states_at_300_K_per_cm3": 2.9e+19, "conduction_bottom_at": "Γ", "distance_to_the_next_conduction_band_eV": 0.0, "hole_mass_mₑ": "over 50", "hole_masses_by_direction_mₑ": {"along a": "over 50", "along b": "over 50", "along c": "over 50"}, "hole_density_of_states_mass_mₑ": 45, "effective_density_of_valence_states_at_300_K_per_cm3": 7.5e+21, "valence_top_at": "Γ", "distance_to_the_next_valence_band_eV": 0.0}, "ground_state": {"method": "r²SCAN+rVV10", "program": "dft", "energy_above_hull_meV_per_atom": 18, "magnetic_order": "none"}, "notes_on_the_results": {"notes": ["Holes, whose edge lies at Γ: 76 mₑ along a, 86 along b and 86 along c, with a harmonic mean of 83. Their density-of-states mass, with all bands and valleys, is 44.7 mₑ. Three bands meet at the edge, to within 5 meV.", "The gap of these bands, 1.34 eV, is well under HSE06's, 3.51, so their edges may be other states than the real ones, or have other shapes.", "The interpolation failed our checks on a uniform k-mesh of 72 points, so these masses are from one of 180, with any finer points near the band edges.", "A check of the slopes at some points suggests that the interpolation makes the holes about 9% too heavy.", "r²SCAN+rVV10 puts ytterbium's filled 4f states too high, so the holes here may be theirs where a real crystal's aren't.", "The remaining notes are on the crystal's structure and ground state.", "The crystal lies 18 meV per atom above another structure of this formula, one from our own calculations in space group Pnma too but with its atoms arranged differently.", "The ground state's band edges weren't searched for again with spin–orbit coupling, so its gap with that may be too wide."], "on_the_method": {"known_error": "We have no test on bands as narrow as its holes', whose masses depend strongly on the functional, and whose real carriers often hop as small polarons."}}, "run_times": {"this_property": ["r²SCAN+rVV10 single point with band energies, 12 runs (20 atoms, 18 k-points): from 24 s (bands at 20 k-points) to 4.0 min (bands at 729 k-points) on 16 vCPUs (AMD EPYC), summing to 24 min.", "BoltzTraP2, band interpolation and Boltzmann transport, 2 runs (20 atoms, 33 bands): 15 s (488 irreducible k-points) and 55 s (1,557 irreducible k-points) on 4 vCPUs (AMD EPYC).", "Together these used 6.4 vCPU-hours."]}}